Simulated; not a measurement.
{"material": "NbPd₃ on GaN(10-10)", "family": "contacts to nitride semiconductors", "design": {"semiconductor": "GaN", "face": "(10-10)", "contact": "NbPd3"}, "name": "NbPd₃ on GaN(10-10)", "semiconductor": "GaN", "semiconductor_face": "(10-10)", "contact": "NbPd3", "contact_structure": "relaxed from COD 1538101", "contact_space_group": "I4/mmm", "spin": "none, so any magnetic order is left out", "terminating_element": null, "segregated_element": null, "method": "Periodic cells of alternating semiconductor and contact, each with two interfaces and its own orientation of the contact, which takes the strain. The learned potential PET-MAD chose each cell's endings and arrangement. Our DFT code then relaxed all but the semiconductor's middle in r²SCAN (PAW, 480 eV). A barrier joins r²SCAN's Fermi level to the bulk's HSE06 band edges through the electrostatic potential in that middle, with spin–orbit coupling in the valence edge. It and the interface energy are means of the cell's two interfaces. The interface energy is against the bulk semiconductor and the strained contact, whose strain energy is the learned potential's, at the chemical potentials given, which are in the middle of any range that is left free, and against the pure element for any added atoms. That with no reservoir has each cell at the potentials that favour it least, of those that the two crystals allow. A relaxation has settled once its forces are under 0.12 eV/Å and the next step promises under 0.03 eV, or once they are under 0.35 eV/Å and two steps have gained under 0.03 eV.", "check_against_measurements": {"summary": "This method failed its comparison with measurements on such contacts. Against published electron barriers of 13 contacts on GaN and AlN, it was 1.16 eV off (root mean square), though studies of n-type and p-type layers differ by more than that among themselves. Within one study, the difference between two contacts was 1.00 eV off, which is worse than the 0.42 eV of predicting none. AlGaN₂, BN, most compounds and interface energies are unchecked. That comparison came before the search was made to favour stoichiometric faces, and a rerun of most of its cases was still worse than predicting none. The calculated gaps of GaN and AlN are 3.15 and 5.61 eV, against a measured 3.43 (Liu et al., MRS Proceedings) and 6.02 (Physical Review B 82, 075208, 2010). So these values are this method's, and aren't known to be a real contact's.", "properties": {}}, "notes": ["with one cell, the barrier is that of the arrangement found, and another search could give a different one", "every interface is clean and at 0 K; the search lets the outer 3 to 4 Å of each crystal mix, which for a reactive metal can take up most or all of the contact, as that may be only 11 Å thick", "the search is short and can miss the lowest arrangement, and the barriers have no image lowering or band bending", "the k-mesh is shifted to leave out the zone's centre, so states at a band's very edge aren't sampled; a negative barrier means that the Fermi level lies in the band, and its size is rough", "VASP supplied the band edges' small steps from the k-mesh to the true extrema, and the spin–orbit shift", "in choosing the cells, any more or less N than a stoichiometric face has was priced at whichever end of the semiconductor's range of chemical potentials favours it least"], "electron_barrier_eV": 0.74, "hole_barrier_eV": 2.42, "hse06_band_gap_eV": 3.15, "interface_energy_J_per_m2": 1.23, "interface_energy_with_no_reservoir_J_per_m2": 1.33, "values_are": "means over the cells", "cells_without_a_result": 0, "barrier_standard_error_eV": 0.27, "barrier_standard_error_is": "from the 0.27 eV by which such a contact's cells usually scatter", "chemical_potentials_against_the_elements_eV": {"Ga": -0.65, "N": -0.65, "Nb": -0.89, "Pd": -0.3}, "cells": [{"contact_face": "(112)", "contact_strains_percent": [-1.8, -5.9], "area_angstrom2": 49.7, "formula": "Ga45N45Nb12Pd34", "electron_barrier_eV": 0.74, "hole_barrier_eV": 2.42, "interface_energy_J_per_m2": 1.23, "rough_electron_barriers_at_the_semiconductors_upper_and_lower_faces_from_the_field_in_its_middle_eV": [0.63, 0.84], "k_mesh": [6, 4, 1], "largest_force_eV_per_angstrom": 0.111, "relaxation_settled": true, "thickest_mixed_layer_angstrom": 0.0, "contact_atoms": 46, "contact_atoms_over_3.6_angstrom_from_the_semiconductors": 31, "structure_from_the_learned_potential": {"lattice_angstrom": [[0.0, 5.194, 0.0], [-9.565, 0.0, 0.0], [4.494, 2.211, 34.989]], "species": ["Nb", "Pd", "Nb", "Pd", "Pd", "Pd", "Pd", "Pd", "Pd", "Pd", "Pd", "Pd", "Pd", "Pd", "Nb", "Nb", "Ga", "Ga", "N", "Ga", "N", "N", "Ga", "Ga", "N", "N", "N", "Ga", "N", "N", "Ga", "Ga", "Ga", "N", "N", "Ga", "N", "N", "Ga", "Ga", "Ga", "N", "Ga", "N", "Ga", "N", "Ga", "N", "Ga", "N", "Ga", "N", "Ga", "N", "Ga", "N", "Ga", "N", "Ga", "N", "Ga", "N", "Ga", "N", "Ga", "N", "Ga", "N", "Ga", "N", "Ga", "N", "Ga", "N", "Ga", "N", "Ga", "N", "Ga", "N", "Ga", "N", "Ga", "N", "Ga", "N", "Ga", "N", "Ga", "Ga", "Ga", "N", "N", "N", "Ga", "N", "Ga", "Ga", "N", "N", "Ga", "N", "N", "N", "Ga", "Ga", "Nb", "Nb", "Pd", "Pd", "Pd", "Pd", "Pd", "Pd", "Pd", "Nb", "Pd", "Pd", "Pd", "Nb", "Nb", "Nb", "Pd", "Pd", "Pd", "Pd", "Pd", "Pd", "Nb", "Nb", "Pd", "Pd", "Pd", "Pd", "Pd", "Pd"], "cartesian_positions_angstrom": [[-4.858, 0.5, -14.818], [-4.834, 3.089, -14.768], [-0.099, 0.501, -14.765], [-0.054, 3.081, -14.72], [-7.244, 4.386, -14.802], [-7.23, 1.798, -14.794], [-2.467, 4.388, -14.757], [-2.467, 1.798, -14.72], [-8.022, 0.525, -12.544], [-5.637, 4.386, -12.527], [-0.844, 4.377, -12.486], [-5.598, 1.79, -12.462], [-0.872, 1.783, -12.387], [-3.27, 0.488, -12.393], [-8.024, 3.08, -12.123], [-3.26, 3.103, -11.743], [-4.744, 0.082, -10.203], [-1.628, 0.078, -10.185], [-1.747, 3.235, -10.165], [-7.984, 0.089, -10.154], [-7.973, 3.232, -10.142], [-4.638, 3.232, -10.134], [-0.078, 2.596, -9.271], [-6.31, 2.598, -9.267], [-6.354, 0.645, -9.224], [-0.028, 0.644, -9.202], [-3.185, 0.638, -9.126], [-3.183, 2.555, -8.998], [-0.019, 3.23, -7.424], [-6.362, 3.231, -7.423], [-6.368, 5.191, -7.372], [-0.01, 5.189, -7.361], [-3.188, 5.184, -7.298], [-3.186, 3.241, -7.252], [-7.97, 0.632, -6.468], [-7.972, 2.594, -6.485], [-4.795, 0.637, -6.429], [-1.584, 0.638, -6.424], [-4.814, 2.589, -6.404], [-1.563, 2.588, -6.4], [-4.787, 0.0, -4.582], [-4.79, 3.241, -4.593], [-1.59, -0.0, -4.58], [-1.588, 3.242, -4.59], [-7.97, 0.001, -4.607], [-7.972, 3.233, -4.639], [-6.377, 2.599, -3.682], [-6.377, 0.642, -3.682], [-3.188, 2.599, -3.682], [-3.188, 0.642, -3.682], [0.0, 2.599, -3.682], [0.0, 0.642, -3.682], [-3.188, 0.002, -1.841], [-3.188, 3.239, -1.841], [0.0, 0.002, -1.841], [0.0, 3.239, -1.841], [-6.377, 0.002, -1.841], [-6.377, 3.239, -1.841], [-4.783, 2.599, -0.92], [-4.783, 0.642, -0.92], [-1.594, 2.599, -0.92], [-1.594, 0.642, -0.92], [-7.971, 2.599, -0.92], [-7.971, 0.642, -0.92], [-1.594, 0.002, 0.92], [-1.594, 3.239, 0.92], [-7.971, 0.002, 0.92], [-7.971, 3.239, 0.92], [-4.783, 0.002, 0.92], [-4.783, 3.239, 0.92], [-3.188, 2.599, 1.841], [-3.188, 0.642, 1.841], [0.0, 2.599, 1.841], [0.0, 0.642, 1.841], [-6.377, 2.599, 1.841], [-6.377, 0.642, 1.841], [0.0, 0.002, 3.682], [0.0, 3.239, 3.682], [-6.377, 0.002, 3.682], [-6.377, 3.239, 3.682], [-3.188, 0.002, 3.682], [-3.188, 3.239, 3.682], [-1.594, 2.593, 4.578], [-1.597, 0.638, 4.611], [-7.974, 2.599, 4.577], [-7.967, 0.643, 4.619], [-4.781, 2.595, 4.579], [-4.783, 0.639, 4.618], [-1.613, 5.176, 6.432], [-7.94, 5.202, 6.454], [-4.788, 5.195, 6.453], [-7.984, 3.254, 6.429], [-1.597, 3.225, 6.429], [-4.774, 3.245, 6.434], [-6.377, 2.626, 7.276], [-0.002, 0.645, 7.324], [-0.004, 2.597, 7.32], [-3.195, 2.57, 7.325], [-6.357, 0.66, 7.39], [-3.194, 0.623, 7.386], [-0.004, 0.101, 9.144], [-3.058, 3.258, 9.115], [-0.016, 3.203, 9.19], [-6.54, 2.834, 9.198], [-3.289, 5.237, 9.254], [-6.25, 0.774, 9.372], [-1.689, 3.11, 10.36], [-7.95, 3.0, 10.392], [-5.385, 4.224, 10.908], [-4.176, 1.558, 10.956], [-1.469, 0.549, 11.03], [-8.146, 0.44, 11.058], [-0.07, 2.581, 12.742], [-2.448, 4.02, 13.006], [-7.303, 4.015, 13.098], [-4.846, 0.164, 13.214], [-4.905, 2.779, 13.248], [-7.223, 1.427, 13.321], [-2.52, 1.447, 13.319], [-0.118, 5.223, 13.372], [-8.189, 2.708, 15.459], [-3.425, 2.724, 15.525], [-3.368, 0.101, 15.541], [-8.143, 0.101, 15.568], [-0.976, 1.404, 15.562], [-5.772, 1.422, 15.61], [-1.003, 3.977, 15.525], [-5.791, 4.016, 15.568], [-6.623, 0.113, 17.97], [-1.829, 0.109, 17.923], [-1.871, 2.708, 17.865], [-6.661, 2.718, 17.906], [-9.029, 4.01, 17.866], [-4.252, 4.016, 17.887], [-9.024, 1.409, 17.868], [-4.249, 1.411, 17.888]]}, "structure_relaxed_in_r2scan": {"lattice_angstrom": [[0.0, 5.194, 0.0], [-9.565, 0.0, 0.0], [4.516, 2.197, 34.912]], "species": ["Nb", "Pd", "Nb", "Pd", "Pd", "Pd", "Pd", "Pd", "Pd", "Pd", "Pd", "Pd", "Pd", "Pd", "Nb", "Nb", "Ga", "Ga", "N", "Ga", "N", "N", "Ga", "Ga", "N", "N", "N", "Ga", "N", "N", "Ga", "Ga", "Ga", "N", "N", "Ga", "N", "N", "Ga", "Ga", "Ga", "N", "Ga", "N", "Ga", "N", "Ga", "N", "Ga", "N", "Ga", "N", "Ga", "N", "Ga", "N", "Ga", "N", "Ga", "N", "Ga", "N", "Ga", "N", "Ga", "N", "Ga", "N", "Ga", "N", "Ga", "N", "Ga", "N", "Ga", "N", "Ga", "N", "Ga", "N", "Ga", "N", "Ga", "N", "Ga", "N", "Ga", "N", "Ga", "Ga", "Ga", "N", "N", "N", "Ga", "N", "Ga", "Ga", "N", "N", "Ga", "N", "N", "N", "Ga", "Ga", "Nb", "Nb", "Pd", "Pd", "Pd", "Pd", "Pd", "Pd", "Pd", "Nb", "Pd", "Pd", "Pd", "Nb", "Nb", "Nb", "Pd", "Pd", "Pd", "Pd", "Pd", "Pd", "Nb", "Nb", "Pd", "Pd", "Pd", "Pd", "Pd", "Pd"], "cartesian_positions_angstrom": [[-4.791, 0.532, -14.713], [-4.824, 3.123, -14.764], [-0.056, 0.529, -14.718], [-0.022, 3.108, -14.698], [-7.21, 4.415, -14.764], [-7.192, 1.83, -14.747], [-2.443, 4.413, -14.695], [-2.442, 1.827, -14.659], [-8.006, 0.556, -12.505], [-5.631, 4.425, -12.506], [-0.829, 4.417, -12.471], [-5.594, 1.83, -12.432], [-0.855, 1.823, -12.362], [-3.264, 0.531, -12.283], [-8.033, 3.114, -12.156], [-3.252, 3.121, -11.865], [-4.754, 0.053, -10.191], [-1.635, 0.057, -10.182], [-1.744, 3.242, -10.168], [-7.995, 0.074, -10.133], [-7.971, 3.244, -10.144], [-4.654, 3.245, -10.13], [-0.082, 2.597, -9.284], [-6.311, 2.599, -9.276], [-6.36, 0.646, -9.212], [-0.04, 0.647, -9.188], [-3.193, 0.641, -9.12], [-3.193, 2.562, -9.046], [-0.018, 3.232, -7.416], [-6.366, 3.232, -7.411], [-6.371, 5.191, -7.374], [-0.015, 5.19, -7.361], [-3.191, 5.184, -7.308], [-3.188, 3.24, -7.266], [-7.972, 0.635, -6.459], [-7.975, 2.595, -6.49], [-4.797, 0.638, -6.423], [-1.588, 0.638, -6.416], [-4.809, 2.59, -6.418], [-1.571, 2.588, -6.416], [-4.787, -0.0, -4.589], [-4.789, 3.24, -4.59], [-1.591, -0.001, -4.586], [-1.588, 3.24, -4.588], [-7.971, 0.001, -4.611], [-7.972, 3.233, -4.631], [-6.377, 2.599, -3.682], [-6.377, 0.642, -3.682], [-3.188, 2.599, -3.682], [-3.188, 0.642, -3.682], [0.0, 2.599, -3.682], [0.0, 0.642, -3.682], [-3.188, 0.002, -1.841], [-3.188, 3.239, -1.841], [0.0, 0.002, -1.841], [0.0, 3.239, -1.841], [-6.377, 0.002, -1.841], [-6.377, 3.239, -1.841], [-4.783, 2.599, -0.92], [-4.783, 0.642, -0.92], [-1.594, 2.599, -0.92], [-1.594, 0.642, -0.92], [-7.971, 2.599, -0.92], [-7.971, 0.642, -0.92], [-1.594, 0.002, 0.92], [-1.594, 3.239, 0.92], [-7.971, 0.002, 0.92], [-7.971, 3.239, 0.92], [-4.783, 0.002, 0.92], [-4.783, 3.239, 0.92], [-3.188, 2.599, 1.841], [-3.188, 0.642, 1.841], [0.0, 2.599, 1.841], [0.0, 0.642, 1.841], [-6.377, 2.599, 1.841], [-6.377, 0.642, 1.841], [0.0, 0.002, 3.682], [0.0, 3.239, 3.682], [-6.377, 0.002, 3.682], [-6.377, 3.239, 3.682], [-3.188, 0.002, 3.682], [-3.188, 3.239, 3.682], [-1.595, 2.59, 4.589], [-1.598, 0.635, 4.605], [-7.975, 2.596, 4.585], [-7.968, 0.642, 4.607], [-4.781, 2.594, 4.588], [-4.783, 0.638, 4.61], [-1.623, 5.17, 6.441], [-7.95, 5.198, 6.455], [-4.799, 5.193, 6.46], [-7.993, 3.249, 6.424], [-1.606, 3.219, 6.43], [-4.779, 3.242, 6.432], [-6.386, 2.618, 7.279], [-0.011, 0.634, 7.315], [-0.013, 2.581, 7.33], [-3.2, 2.557, 7.339], [-6.372, 0.659, 7.377], [-3.205, 0.614, 7.383], [0.001, 0.067, 9.138], [-3.092, 3.219, 9.134], [-0.021, 3.199, 9.181], [-6.504, 2.838, 9.195], [-3.329, 5.202, 9.261], [-6.262, 0.794, 9.386], [-1.704, 3.118, 10.378], [-7.932, 3.081, 10.363], [-5.381, 4.257, 10.88], [-4.148, 1.595, 10.927], [-1.471, 0.544, 10.982], [-8.187, 0.503, 11.044], [-0.043, 2.602, 12.728], [-2.432, 4.052, 12.969], [-7.283, 4.045, 13.049], [-4.833, 0.211, 13.145], [-4.868, 2.806, 13.237], [-7.2, 1.461, 13.294], [-2.501, 1.483, 13.271], [-0.094, 5.254, 13.329], [-8.134, 2.728, 15.438], [-3.374, 2.722, 15.512], [-3.342, 0.101, 15.484], [-8.1, 0.116, 15.55], [-0.934, 1.418, 15.518], [-5.723, 1.434, 15.586], [-0.958, 3.993, 15.482], [-5.755, 4.03, 15.539], [-6.612, 0.126, 17.912], [-1.818, 0.121, 17.838], [-1.822, 2.723, 17.857], [-6.626, 2.732, 17.885], [-9.002, 4.022, 17.847], [-4.22, 4.022, 17.858], [-8.994, 1.426, 17.839], [-4.217, 1.419, 17.861]]}}], "notes_on_the_results": {"notes": ["the search could add or remove atoms at the chemical potentials given, as if from a reservoir, and the interface energy includes what that gained; had the two crystals been their only source, with pure elements left over, the same cells would give 1.33 J/m², or less if those elements reacted in turn"]}, "run_times": ["structure search with the learned potential PET-MAD, 2 runs (136 to 181 atoms): 657 to 882 s each on 16 vCPUs (AMD EPYC, Intel Xeon).", "r²SCAN relaxation in our DFT code (136 atoms): 354 s on 16 vCPUs (Intel Xeon).", "r²SCAN single point in our DFT code (136 atoms): 1,117 s on 16 vCPUs (Intel Xeon)."]}